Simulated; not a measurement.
{"title": "First ligand exchange, on α-cristobalite SiO₂(101) with 4.9 single silanols per nm²: RuCp₂ binds at O–H and loses Cp as CpH", "sort": "first ligand exchange", "process": "Steps of this sort occur in a precursor's half-cycle of atomic layer deposition. These molecules and this surface are one of many combinations that were calculated for comparison, and need not be a working process.", "equation": "O–H* + RuCp₂ → O–Ru(C₅H₅)* + CpH", "notation": "A star marks what is bound to the surface. Cp is cyclopentadienyl.", "surface": "α-cristobalite SiO₂(101) with 4.9 single silanols per nm²", "molecules": ["RuCp₂, bis(cyclopentadienyl)ruthenium", "CpH, cyclopentadiene"], "series": [{"series": "on several surfaces: RuCp₂ binds at X–H and loses Cp as CpH", "what_changes": "the surface", "here": "α-cristobalite SiO₂(101) with 4.9 single silanols per nm²"}, {"series": "on α-cristobalite SiO₂(101) with 4.9 single silanols per nm²: M(C₅H₅)₂ binds at O–H and loses Cp as CpH", "what_changes": "the central atom M", "here": "Ru"}, {"series": "on α-cristobalite SiO₂(101) with 4.9 single silanols per nm²: RuL₂ binds at O–H and loses L as HL", "what_changes": "the ligand L", "here": "Cp"}], "method": {"slab": "The slab was cut from the bulk crystal, with two sheets of tetrahedra. Its lowest layers are held at the bulk's places, and their cut bonds are capped with H. Its top was annealed with the learned potential PET-MAD-S 1.6, and r²SCAN+rVV10 then chose among several forms. The cell has r²SCAN+rVV10's own lattice constants. For this record DFT relaxed all but the 40 held atoms of the slab's 112 (Si₃₂H₁₆O₆₄), in a periodic cell of 12.86 by 12.86 Å at 99° (1.63 nm²) that is 25 Å high.", "dft": "Plane-wave PAW DFT in our DFT code, with a cutoff of 540 eV (around which the plane waves fade out), the Γ point alone, Gaussian smearing of 0.01 eV and a dipole correction. Each gas is one molecule in a box, at the same cutoff. Structures were converged on r²SCAN+rVV10's own forces, to 0.03 eV/Å unless a doubt says otherwise, by our optimiser, in which a learned potential only chooses the next point. Each energy is then a single point with a search for lower electronic states, magnetic ones included. The values in HSE06-D3(BJ), rev-vdW-DF2, RPBE and ωB97M-V are such single points on r²SCAN+rVV10's structures, and not those methods' own minima or saddles. RPBE has no dispersion term, so can put a state that dispersion binds, as it does a large adsorbed molecule, far too high. The values on a finer k-mesh are single points on the same structures. VASP 6.6.1 repeated r²SCAN+rVV10's single points, with its own PAW datasets and a cutoff of 600 eV.", "search": "Paths were searched with the potential PET-MAD (PET-MAD-S 1.6, learned from r²SCAN without spin), with D3(BJ) added. From 16 choices of reacting atoms it relaxed 218 poses with the bonds half made, tried to climb from 32 of them to saddles, and drove the bonds from 20 other starts, and found 46 paths, repeats included. The choices were of these sorts: at an OH bonded to one Si, with that group's own hydrogen; at an OH bonded to one Si, with the proton of a neighbour, an OH bonded to one Si; at an OH bonded to one Si, with that group's own hydrogen, from a start that also touches an OH bonded to one Si. A second learned potential made 182 further searches for saddles and relaxed 200 poses of the adsorbed gas. The path that is given began as the second potential's proposal. 9 of the lowest paths were then tried in DFT. The record gives one that runs downhill from the gas if there is one, and otherwise the lowest, preferring those without side reactions. Each saddle has a negative curvature in DFT, and was followed down on both sides. A lower path, or another reaction altogether, may exist. Any barrier between the gas and the path's start wasn't searched for in DFT.", "zero_point_terms": "They are harmonic, from the vibrations of 14 atoms at and around the reacting bonds, with all the others held. Each is for r²SCAN+rVV10's own states, and needn't suit a method whose value is between others. None is given for a value whose free molecule isn't wholly among those atoms.", "warnings": "The optimiser's points go through the program's interface for dynamics, which can warn of a trajectory's energy whenever the search jumps to an unrelated structure. A real change of electronic state at a given structure shows against its single point, and is then listed as a doubt."}, "known_errors": ["This sort of step missed our check against measurements. Against 4 measured apparent activation energies, of silanes with silica's OH and of water with Al–CH₃, with zero-point terms added, r²SCAN+rVV10 was off by 0.27 eV on average (31% of their mean size), and too low in 2. On the same structures the error was 0.26 eV (30%) in HSE06-D3(BJ), 0.28 eV (33%) in rev-vdW-DF2, 0.48 eV (56%) in RPBE. Of 5 differences over 0.3 eV between those cases, r²SCAN+rVV10 had the right sign in 3, and was off by 0.45 eV (55%) on average. One reference was measured in supercritical CO₂, and one is our slope through two measured rates. No barrier of a metal precursor, or on a nitride, was checked. As a rough test of energies, one molecule's ligand exchanges in r²SCAN+rVV10 released this share of a whole cycle's measured heat, which includes the film's condensation: 72% for Al₂O₃.", "In 97 random steps of this kind, searched with one potential, a second search with twice the tries found a path more than 0.1 eV lower, or one with no barrier, in 16, where barriers averaged 0.9 eV. Three slower ones hadn't ended, and neither search can find a mechanism that wasn't among its routes.", "On our structures, mostly of non-metals, VASP's single points repeated 133 of r²SCAN+rVV10's barriers to 0.008 eV on average (1% of their mean size), and 159 reaction energies to 0.012 eV (1%). A finer k-mesh moved such values by under 0.01 eV on average (under 1%), and by 0.17 eV at most.", "Energies are electronic ones, extrapolated to no smearing, with no zero-point, thermal or entropy terms and no spin–orbit coupling. They hold for this slab and coverage, and the slab's size wasn't varied for this case."], "reacting_bonds": {"site_and_mechanism": "at an OH bonded to one Si, with that group's own hydrogen", "bonds_to_form": ["H109–C124", "Ru113–O105"], "bonds_to_break": ["O105–H109"], "bonds_free_to_break_or_stay": ["Ru113–C124", "Ru113–C125", "Ru113–C126", "Ru113–C127", "Ru113–C128"]}, "outcome": "One saddle was found on the path. The path's largest rise is from the adsorbed complex to the products apart.", "values": [{"quantity": "barrier", "definition": "The energy of the saddle less that of the adsorbed complex. The path itself starts 0.08 eV above the latter, and no barrier between those two was calculated.", "eV": {"r²SCAN+rVV10": 1.87, "HSE06-D3(BJ)": 2.07, "rev-vdW-DF2": 1.72, "RPBE": 1.87, "ωB97M-V": 2.11, "r²SCAN+rVV10 on a finer k-mesh": 1.87, "r²SCAN+rVV10 in VASP": 1.86}, "agreement": "The slab's 4 methods with dispersion span 0.39 eV, or 21% of r²SCAN+rVV10's value.", "zero_point_term_to_add_eV": {"r²SCAN+rVV10": -0.06}}, {"quantity": "saddle's energy from the gas", "definition": "The energy of the saddle less that of the reactants apart. It's negative where the saddle lies below the gas's level.", "eV": {"r²SCAN+rVV10": 1.03, "HSE06-D3(BJ)": 1.18, "rev-vdW-DF2": 1.01, "RPBE": 2.07, "ωB97M-V": 1.24, "r²SCAN+rVV10 on a finer k-mesh": 1.03, "r²SCAN+rVV10 in VASP": 1.01}, "agreement": "The slab's 4 methods with dispersion agree on the sign, and span 0.23 eV, or 22% of r²SCAN+rVV10's value. RPBE, without dispersion, has the same sign as r²SCAN+rVV10."}, {"quantity": "reverse barrier", "definition": "The energy of the saddle less that of the path's end.", "eV": {"r²SCAN+rVV10": 0.68, "HSE06-D3(BJ)": 0.6, "rev-vdW-DF2": 0.61, "RPBE": 0.5, "ωB97M-V": 0.63, "r²SCAN+rVV10 on a finer k-mesh": 0.68, "r²SCAN+rVV10 in VASP": 0.68}, "agreement": "The slab's 4 methods with dispersion span 0.08 eV, or 12% of r²SCAN+rVV10's value.", "zero_point_term_to_add_eV": {"r²SCAN+rVV10": -0.07}}, {"quantity": "largest rise", "definition": "Each method's own largest rise from one state to a later one, between the reactants and the products, among the states that it calculated. In r²SCAN+rVV10 it's from the adsorbed complex to the products apart.", "eV": {"r²SCAN+rVV10": 3.08, "HSE06-D3(BJ)": 3.11, "rev-vdW-DF2": 2.88, "RPBE": 2.17, "ωB97M-V": 3.12, "r²SCAN+rVV10 on a finer k-mesh": 3.08, "r²SCAN+rVV10 in VASP": 3.09}, "agreement": "The slab's 4 methods with dispersion span 0.24 eV, or 8% of r²SCAN+rVV10's value.", "zero_point_term_to_add_eV": {"r²SCAN+rVV10": -0.08}}, {"quantity": "adsorption energy", "definition": "The energy of the adsorbed complex less that of the reactants apart. It's negative where the gas binds, before it reacts. Only places near the reacting sites were searched.", "eV": {"r²SCAN+rVV10": -0.83, "HSE06-D3(BJ)": -0.89, "rev-vdW-DF2": -0.71, "RPBE": 0.2, "ωB97M-V": -0.87, "r²SCAN+rVV10 on a finer k-mesh": -0.83, "r²SCAN+rVV10 in VASP": -0.85}, "agreement": "The slab's 4 methods with dispersion agree on the sign, and span 0.18 eV, or 22% of r²SCAN+rVV10's value. RPBE, without dispersion, has the opposite sign to r²SCAN+rVV10."}, {"quantity": "reaction energy", "definition": "The energy of the products apart less that of the reactants apart. It's negative where the step releases energy. The surface after was relaxed from this path's end, and may not be in its lowest form.", "eV": {"r²SCAN+rVV10": 2.24, "HSE06-D3(BJ)": 2.22, "rev-vdW-DF2": 2.16, "RPBE": 2.17, "ωB97M-V": 2.25, "r²SCAN+rVV10 on a finer k-mesh": 2.24, "r²SCAN+rVV10 in VASP": 2.24}, "agreement": "The slab's 4 methods with dispersion agree on the sign, and span 0.09 eV, or 4% of r²SCAN+rVV10's value. RPBE, without dispersion, has the same sign as r²SCAN+rVV10."}, {"quantity": "reaction energy to the lowest product found", "definition": "The same equation's energy, to the lowest product of a separate search over sites and conformers, which a learned potential proposed and DFT relaxed. No path to that product was calculated. This case's series take this value. Its route or site, before it relaxed: at an OH bonded to one Si, with that group's own hydrogen, from a start that also touches an OH bonded to one Si. In it O98 is bonded to Si74 and Ru113; O105 is bonded to H109, Si81 and Ru113; Ru113 is bonded to O98, C114, C116, C115, C117, C118 and O105.", "eV": {"r²SCAN+rVV10": 1.93, "HSE06-D3(BJ)": 1.97, "rev-vdW-DF2": 1.94, "RPBE": 2.17, "ωB97M-V": 1.91, "r²SCAN+rVV10 on a finer k-mesh": 1.93, "r²SCAN+rVV10 in VASP": 1.93}, "agreement": "The slab's 4 methods with dispersion agree on the sign, and span 0.06 eV, or 3% of r²SCAN+rVV10's value. RPBE, without dispersion, has the same sign as r²SCAN+rVV10."}, {"quantity": "reaction energy before anything leaves", "definition": "The energy of the path's end less that of the reactants apart.", "eV": {"r²SCAN+rVV10": 0.36, "HSE06-D3(BJ)": 0.58, "rev-vdW-DF2": 0.4, "RPBE": 1.58, "ωB97M-V": 0.61, "r²SCAN+rVV10 on a finer k-mesh": 0.36, "r²SCAN+rVV10 in VASP": 0.34}, "agreement": "The slab's 4 methods with dispersion agree on the sign, and span 0.25 eV, or 69% of r²SCAN+rVV10's value. RPBE, without dispersion, has the same sign as r²SCAN+rVV10."}, {"quantity": "desorption energy of what leaves", "definition": "The energy of the products apart less that of the path's end. It includes the surface's relaxation afterwards, and no barrier to it was searched for.", "eV": {"r²SCAN+rVV10": 1.89, "HSE06-D3(BJ)": 1.64, "rev-vdW-DF2": 1.76, "RPBE": 0.6, "ωB97M-V": 1.64, "r²SCAN+rVV10 on a finer k-mesh": 1.89, "r²SCAN+rVV10 in VASP": 1.9}, "agreement": "The slab's 4 methods with dispersion agree on the sign, and span 0.25 eV, or 13% of r²SCAN+rVV10's value. RPBE, without dispersion, has the same sign as r²SCAN+rVV10.", "zero_point_term_to_add_eV": {"r²SCAN+rVV10": -0.09}}], "rate_constants": {"about": "log₁₀ of rates in s⁻¹ over one saddle at one site, by harmonic transition-state theory. Each takes its method's energies, and r²SCAN+rVV10's quantum vibrations of the atoms that the zero-point terms cover, with those under 50 cm⁻¹ raised to that. The spread is that of the methods with dispersion. It isn't the whole error, since tunnelling, other paths, anharmonic motion and the other atoms' entropy are left out. None is given where a barrier is too low for the theory, or from a molecule that the method binds by under 3kT. They haven't been checked against measurements, and aren't rates of growth or etching.", "tables": [{"of": "From the adsorbed complex over the saddle. The molecule can desorb instead, so this doesn't rank gases by how readily they react. The products lie above this saddle, so the whole step can be far slower.", "rates": [{"celsius": 100, "log10_per_second": {"r²SCAN+rVV10": -11.8, "HSE06-D3(BJ)": -14.6, "rev-vdW-DF2": -9.9, "RPBE": null, "ωB97M-V": -15.1}, "spread_in_decades": 5.2}, {"celsius": 200, "log10_per_second": {"r²SCAN+rVV10": -6.7, "HSE06-D3(BJ)": -8.9, "rev-vdW-DF2": -5.1, "RPBE": null, "ωB97M-V": -9.2}, "spread_in_decades": 4.1}, {"celsius": 300, "log10_per_second": {"r²SCAN+rVV10": -3.3, "HSE06-D3(BJ)": -5.1, "rev-vdW-DF2": -2.0, "RPBE": null, "ωB97M-V": -5.4}, "spread_in_decades": 3.4}, {"celsius": 400, "log10_per_second": {"r²SCAN+rVV10": -1.0, "HSE06-D3(BJ)": -2.5, "rev-vdW-DF2": 0.1, "RPBE": null, "ωB97M-V": -2.8}, "spread_in_decades": 2.9}]}, {"of": "Backwards from the path's end over the saddle. The molecule can desorb instead, so this doesn't rank gases by how readily they react.", "rates": [{"celsius": 100, "log10_per_second": {"r²SCAN+rVV10": 4.7, "HSE06-D3(BJ)": 5.8, "rev-vdW-DF2": 5.7, "RPBE": 7.2, "ωB97M-V": 5.4}, "spread_in_decades": 1.1}, {"celsius": 200, "log10_per_second": {"r²SCAN+rVV10": 6.5, "HSE06-D3(BJ)": 7.3, "rev-vdW-DF2": 7.3, "RPBE": 8.5, "ωB97M-V": 7.1}, "spread_in_decades": 0.8}, {"celsius": 300, "log10_per_second": {"r²SCAN+rVV10": 7.7, "HSE06-D3(BJ)": 8.4, "rev-vdW-DF2": 8.3, "RPBE": 9.3, "ωB97M-V": 8.1}, "spread_in_decades": 0.7}, {"celsius": 400, "log10_per_second": {"r²SCAN+rVV10": 8.6, "HSE06-D3(BJ)": 9.1, "rev-vdW-DF2": 9.1, "RPBE": 9.9, "ωB97M-V": 8.9}, "spread_in_decades": 0.5}]}]}, "states": {"about": "All of these are r²SCAN+rVV10's, unless a key names another method. An atom's number is its place in the cell, and a bonded neighbour is any atom within about 1.3 times the sum of the covalent radii, which at a saddle can be a mere contact. Energies count from the surface before the step, with any arriving gas far away. An imaginary wavenumber is from DFT's curvature along a direction that the optimiser's model gave, so its size is a lower limit. Stiff vibrations are the harmonic ones above 1300 cm⁻¹, of the atoms around the reacting bonds alone. A slab's gap and edges are those of the whole thin slab at its k-points, surface states and underside included, so they aren't the material's own. Where a molecule has no bound empty level, its LUMO is a state of its box. The dipole is the whole cell's, and is positive where its positive end is on top.", "in_order": [{"state": "the surface before the step", "is": "a minimum", "lengths_Å": {"O105–H109": 0.96}, "stiff_vibrations_per_cm": [3805], "bonded_neighbours_Å": {"O105": "H109 0.96, Si81 1.63", "H109": "O105 0.96"}, "bader_charges_e": {"O105": -1.45, "H109": 0.62}, "gap_eV": {"r²SCAN+rVV10": 6.72, "HSE06-D3(BJ)": 7.77}, "band_edges_from_the_vacuum_eV": {"r²SCAN+rVV10": {"highest_filled": -8.31, "lowest_empty": -1.59}, "HSE06-D3(BJ)": {"highest_filled": -9.17, "lowest_empty": -1.4}}, "dipole_e_Å": -0.08}, {"state": "the arriving gas", "is": "a molecule of RuC₁₀H₁₀", "lengths_Å": {"Ru113–C124": 2.18, "Ru113–C125": 2.18, "Ru113–C126": 2.18, "Ru113–C127": 2.18, "Ru113–C128": 2.18}, "bonded_neighbours_Å": {"Ru113": "10 C at 2.18 to 2.18", "C124": "H129 1.08, C128 1.43, C125 1.43, Ru113 2.18", "C125": "H130 1.08, C126 1.43, C124 1.43, Ru113 2.18", "C126": "H131 1.08, C127 1.43, C125 1.43, Ru113 2.18", "C127": "H132 1.08, C126 1.43, C128 1.43, Ru113 2.18", "C128": "H133 1.08, C124 1.43, C127 1.43, Ru113 2.18"}, "bader_charges_e": {"Ru113": 0.66, "C124": -0.11, "C125": -0.11, "C126": -0.11, "C127": -0.11, "C128": -0.11}, "homo_lumo_gap_eV": {"r²SCAN+rVV10": 4.29, "HSE06-D3(BJ)": 5.16}}, {"state": "the adsorbed complex", "is": "a minimum off the path, the lowest that was found with the gas whole, which may lie at another site", "energy_eV": -0.83, "lengths_Å": {"Ru113–C124": 2.18, "Ru113–C125": 2.18, "Ru113–C126": 2.19, "Ru113–C127": 2.19, "Ru113–C128": 2.17, "Ru113–H102": 2.6, "C118–H102": 2.46}, "bonded_neighbours_Å": {"H102": "O98 0.98", "Ru113": "10 C at 2.17 to 2.20", "C118": "H123 1.08, C117 1.43, C114 1.43, Ru113 2.20", "C124": "H129 1.08, C128 1.43, C125 1.43, Ru113 2.18", "C125": "H130 1.08, C124 1.43, C126 1.43, Ru113 2.18", "C126": "H131 1.08, C127 1.43, C125 1.43, Ru113 2.19", "C127": "H132 1.08, C126 1.43, C128 1.43, Ru113 2.19", "C128": "H133 1.08, C127 1.43, C124 1.43, Ru113 2.17"}, "bader_charges_e": {"H102": 0.6, "Ru113": 0.64, "C118": -0.12, "C124": -0.14, "C125": -0.14, "C126": -0.12, "C127": -0.11, "C128": -0.11, "sum over the atoms from the gas": 0.06}, "gap_eV": {"r²SCAN+rVV10": 3.99, "HSE06-D3(BJ)": 4.93}, "dipole_e_Å": 0.33}, {"state": "the path's start", "is": "a minimum", "energy_eV": -0.76, "lengths_Å": {"H109–C124": 2.52, "Ru113–O105": 3.53, "O105–H109": 0.98, "Ru113–C124": 2.2, "Ru113–C125": 2.18, "Ru113–C126": 2.17, "Ru113–C127": 2.19, "Ru113–C128": 2.2}}, {"state": "the saddle", "is": "a saddle", "energy_eV": 1.03, "lengths_Å": {"H109–C124": 1.13, "Ru113–O105": 3.0, "O105–H109": 1.89, "Ru113–C124": 2.43, "Ru113–C125": 2.21, "Ru113–C126": 2.18, "Ru113–C127": 2.2, "Ru113–C128": 2.25}, "angles_deg": {"O105–H109–C124": 162, "Ru113–C124–H109": 77, "H109–O105–Ru113": 55, "C124–Ru113–O105": 66, "C125–Ru113–O105": 89, "C126–Ru113–O105": 125, "C127–Ru113–O105": 121, "C128–Ru113–O105": 85}, "imaginary_wavenumber_per_cm": 188, "bonded_neighbours_Å": {"O105": "Si81 1.58", "H109": "C124 1.13", "Ru113": "10 C at 2.12 to 2.43", "C124": "H129 1.10, H109 1.13, C128 1.49, C125 1.49, Ru113 2.43", "C125": "H130 1.08, C126 1.40, C124 1.49, Ru113 2.21", "C126": "H131 1.08, C125 1.40, C127 1.44, Ru113 2.18", "C127": "H132 1.08, C128 1.40, C126 1.44, Ru113 2.20", "C128": "H133 1.08, C127 1.40, C124 1.49, Ru113 2.25"}, "bader_charges_e": {"O105": -1.57, "H109": 0.17, "Ru113": 0.78, "C124": -0.09, "C125": -0.12, "C126": -0.09, "C127": -0.08, "C128": -0.1}, "gap_eV": {"r²SCAN+rVV10": 2.39, "HSE06-D3(BJ)": 3.54}, "dipole_e_Å": 1.03}, {"state": "the path's end", "is": "a minimum", "energy_eV": 0.36, "lengths_Å": {"H109–C124": 1.08, "Ru113–O105": 2.16, "O105–H109": 2.29, "Ru113–C124": 2.75, "Ru113–C125": 2.22, "Ru113–C126": 2.14, "Ru113–C127": 2.16, "Ru113–C128": 2.27}, "bonded_neighbours_Å": {"O105": "Si81 1.59, Ru113 2.16", "H109": "C124 1.08", "Ru113": "9 C at 2.14 to 2.27, O105 2.16", "C124": "H109 1.08, H129 1.10, C125 1.51, C128 1.51", "C125": "H130 1.08, C126 1.42, C124 1.51, Ru113 2.22", "C126": "H131 1.08, C125 1.42, C127 1.44, Ru113 2.14", "C127": "H132 1.08, C128 1.41, C126 1.44, Ru113 2.16", "C128": "H133 1.08, C127 1.41, C124 1.51, Ru113 2.27"}, "bader_charges_e": {"O105": -1.5, "H109": 0.04, "Ru113": 0.91, "C124": 0.08, "C125": -0.1, "C126": -0.11, "C127": -0.1, "C128": -0.1}, "gap_eV": {"r²SCAN+rVV10": 3.0, "HSE06-D3(BJ)": 4.16}, "dipole_e_Å": 0.73}, {"state": "the surface after the step", "is": "a minimum", "lengths_Å": {"Ru113–O105": 1.96}, "bonded_neighbours_Å": {"O105": "Si81 1.62, Ru113 1.96", "Ru113": "O105 1.96, C114 2.08, C115 2.08, C118 2.11, C116 2.13, C117 2.15"}, "bader_charges_e": {"O105": -1.47, "Ru113": 0.73}, "gap_eV": {"r²SCAN+rVV10": 2.47, "HSE06-D3(BJ)": 3.77}, "band_edges_from_the_vacuum_eV": {"r²SCAN+rVV10": {"highest_filled": -5.18, "lowest_empty": -2.71}, "HSE06-D3(BJ)": {"highest_filled": -5.94, "lowest_empty": -2.17}}, "dipole_e_Å": 0.39}, {"state": "the leaving gas", "is": "a molecule of C₅H₆", "lengths_Å": {"H109–C124": 1.1}, "bonded_neighbours_Å": {"H109": "C124 1.10", "C124": "H109 1.10, H129 1.10, C125 1.50, C128 1.50", "C125": "H130 1.08, C126 1.35, C124 1.50", "C126": "H131 1.08, C125 1.35, C127 1.46", "C127": "H132 1.08, C128 1.35, C126 1.46", "C128": "H133 1.08, C127 1.35, C124 1.50"}, "bader_charges_e": {"H109": 0.03, "C124": 0.02, "C125": -0.05, "C126": -0.04, "C127": -0.04, "C128": -0.05}, "homo_lumo_gap_eV": {"r²SCAN+rVV10": 4.15, "HSE06-D3(BJ)": 5.0}}]}, "structures": {"about": "Positions in Å of the reacting groups and the atoms that hold them, with the vacuum along +z. The slab is periodic in its plane, so two bonded atoms may be printed a cell apart. The minima and saddles are r²SCAN+rVV10's.", "the path's start": "Si81 5.06 12.24 12.74; O105 4.84 11.46 14.16; H109 5.04 11.99 14.96; Ru113 5.65 13.79 16.69; C114 4.27 14.68 15.24; C115 4.79 15.71 16.08; C116 4.40 15.42 17.42; C117 3.64 14.21 17.42; C118 3.55 13.75 16.07; H119 4.37 14.64 14.17; H120 5.37 16.55 15.74; H121 4.65 16.01 18.29; H122 3.20 13.74 18.29; H123 3.01 12.88 15.74; C124 6.69 11.86 16.87; C125 6.78 12.57 18.10; C126 7.48 13.79 17.86; C127 7.83 13.84 16.47; C128 7.34 12.64 15.86; H129 6.25 10.89 16.73; H130 6.39 12.25 19.05; H131 7.71 14.55 18.59; H132 8.37 14.62 15.97; H133 7.47 12.37 14.83", "the saddle": "Si81 4.94 12.19 12.79; O105 4.58 11.43 14.13; H109 6.16 10.99 15.07; Ru113 5.82 13.07 16.31; C114 4.44 14.47 15.28; C115 5.37 15.20 16.05; C116 5.22 14.78 17.42; C117 4.14 13.82 17.48; C118 3.69 13.62 16.16; H119 4.32 14.55 14.21; H120 6.08 15.92 15.67; H121 5.78 15.15 18.26; H122 3.77 13.33 18.37; H123 2.95 12.90 15.85; C124 7.07 11.07 15.73; C125 6.67 11.22 17.16; C126 7.30 12.33 17.72; C127 7.99 13.04 16.68; C128 7.78 12.36 15.48; H129 7.65 10.17 15.47; H130 6.08 10.50 17.70; H131 7.27 12.63 18.76; H132 8.54 13.96 16.80; H133 8.16 12.67 14.51", "the path's end": "Si81 5.02 12.25 12.86; O105 4.68 11.63 14.28; H109 6.27 10.06 14.76; Ru113 5.24 12.65 16.10; C114 3.99 14.32 15.29; C115 5.12 14.89 15.90; C116 5.11 14.48 17.27; C117 3.94 13.69 17.50; C118 3.24 13.57 16.27; H119 3.75 14.40 14.25; H120 5.86 15.51 15.42; H121 5.84 14.75 18.02; H122 3.63 13.25 18.44; H123 2.32 13.04 16.11; C124 6.70 10.36 15.71; C125 5.69 10.59 16.80; C126 6.19 11.57 17.69; C127 7.19 12.31 16.97; C128 7.28 11.75 15.68; H129 7.46 9.61 15.98; H130 4.91 9.88 17.08; H131 5.87 11.76 18.70; H132 7.74 13.16 17.34; H133 7.93 12.13 14.90"}, "run_times": ["search for the step's paths with the learned potential PET-MAD and D3(BJ) (133 atoms): 5,026 s on 16 vCPUs (Intel Xeon).", "first guesses at the step's saddles with the learned potential PET-MAD and D3(BJ), 2 runs (133 atoms): 345 to 434 s each on 16 vCPUs (AMD EPYC).", "searches for saddles and their ends with a learned potential, and not DFT, 3 runs (133 atoms): 46 to 316 s each on one shared H100.", "relaxations with a learned potential, and not DFT, 2 runs (122 to 133 atoms): 44 to 49 s each on one shared H100.", "checks of the proposed structures with the learned potential PET-MAD and D3(BJ), 2 runs (133 atoms): 109 to 265 s each on 8 vCPUs (AMD EPYC, Intel Xeon).", "r²SCAN+rVV10 relaxation in our DFT code, with the learned potential PET-MAD choosing the steps, 11 runs (112 to 133 atoms): 32 to 151 s each on 16 vCPUs (AMD EPYC).", "r²SCAN+rVV10 single point in our DFT code, with a search for lower electronic states, 16 runs (112 to 133 atoms): 43 to 364 s each on 16 vCPUs (AMD EPYC, Intel Xeon).", "r²SCAN+rVV10 relaxation of a molecule in our DFT code, with the learned potential PET-MAD choosing the steps, 3 runs (11 to 21 atoms): 18 to 36 s each on 8 vCPUs (AMD EPYC).", "r²SCAN+rVV10 single point of a molecule in our DFT code, with a search for lower electronic states, 5 runs (11 to 21 atoms): 28 to 123 s each on 8 vCPUs (AMD EPYC, Intel Xeon).", "r²SCAN+rVV10 search for saddles and their ends in our DFT code, with the learned potential PET-MAD choosing the steps (133 atoms): 2,093 s on 16 vCPUs (AMD EPYC).", "search for the lowest product with the learned potential PET-MAD and D3(BJ) (133 atoms): 969 s on 16 vCPUs (AMD EPYC).", "rev-vdW-DF2 single point in our DFT code, with a search for lower electronic states, 2 runs (112 to 122 atoms): 30 to 66 s each on 16 vCPUs (AMD EPYC).", "RPBE single point in our DFT code, with a search for lower electronic states, 2 runs (112 to 122 atoms): 18 to 41 s each on 16 vCPUs (AMD EPYC).", "HSE06-D3(BJ) single point in our DFT code, with a search for lower electronic states, 2 runs (112 to 122 atoms): 16 s each on one H200.", "ωB97M-V single point in our DFT code, with a search for lower electronic states, 2 runs (112 to 122 atoms): 26 to 44 s each on one H200.", "rev-vdW-DF2 single point of a molecule in our DFT code, with a search for lower electronic states, 2 runs (11 to 21 atoms): 55 to 86 s each on 8 vCPUs (Intel Xeon).", "RPBE single point of a molecule in our DFT code, with a search for lower electronic states, 2 runs (11 to 21 atoms): 13 to 21 s each on 8 vCPUs (AMD EPYC).", "HSE06-D3(BJ) single point of a molecule in our DFT code, with a search for lower electronic states (21 atoms): 10 s on one H200.", "ωB97M-V single point of a molecule in our DFT code, with a search for lower electronic states (21 atoms): 18 s on one H200.", "HSE06-D3(BJ) single point of a molecule in our DFT code, with a search for lower electronic states (11 atoms): 30 s on 8 vCPUs (AMD EPYC).", "ωB97M-V single point of a molecule in our DFT code, with a search for lower electronic states (11 atoms): 163 s on 8 vCPUs (Intel Xeon).", "rev-vdW-DF2 single points on 4 structures in our DFT code, with a search for lower electronic states (133 atoms): 271 s on 16 vCPUs (AMD EPYC).", "RPBE single points on 4 structures in our DFT code, with a search for lower electronic states (133 atoms): 166 s on 16 vCPUs (AMD EPYC).", "HSE06-D3(BJ) single points on 4 structures in our DFT code, with a search for lower electronic states (133 atoms): 58 s on one H200.", "ωB97M-V single points on 4 structures in our DFT code, with a search for lower electronic states (133 atoms): 140 s on one H100.", "r²SCAN+rVV10 single points on 4 structures in our DFT code, with a search for lower electronic states (133 atoms): 1,200 s on 16 vCPUs (Intel Xeon).", "r²SCAN+rVV10 force constants by finite differences in our DFT code, 5 runs (112 to 133 atoms): 131 to 944 s each on 16 vCPUs (AMD EPYC).", "r²SCAN+rVV10 force constants by finite differences in our DFT code, 2 runs (11 to 21 atoms): 263 to 718 s each on 8 vCPUs (AMD EPYC, Intel Xeon)."]}